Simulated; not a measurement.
{"formula": "Au(SeH)Se", "space_group": "C2/m", "property": "relaxed structure and formation energy", "method": {"name": "r²SCAN+rVV10", "program": "dft", "known_error": "On molecular and organic crystals with hydrogen in our tests, none with a Hubbard U, it put 14 formation energies 0.1 eV per atom below their measured enthalpies, and made volumes 5% too small, on average. Its competing phases and elements may have used any of our builds. Put on one zero, their energies agreed within 0.13 meV per atom in nine of ten, but about one magnetic run in fifty ended in another state."}, "notes": ["The values with spin–orbit coupling rest on a further run, with no atom moved. All the others leave it out.", "The hull is built from a list of measured and predicted phases of these elements, in the same method. Most of those were relaxed by a learned potential and then loosely by DFT, which in a few left the potential's cell as it was.", "In our tests the cohesive energies of 22 transition metals missed by 0.4 eV per atom on average, and a compound carries its elements' errors in proportion.", "The formation energy leaves out zero-point energy, which matters with so much hydrogen.", "A label such as Se1 counts that element's sites, in the structure's order.", "The formation energy is relative to fcc Au, H₂ molecules and trigonal Se.", "Our list of phases has no other structure of this formula, so none was compared."], "caution": "Some of these results are doubtful; see the notes after them.", "values": {"formation_energy_eV_per_atom": -0.014, "energy_above_hull_meV_per_atom": 35, "cohesive_energy_eV_per_atom": 2.9, "band_gap_eV": 0.0, "states_at_fermi_level_per_eV_per_atom": 0.04, "unenhanced_sommerfeld_coefficient_mJ_per_K2_per_mol_of_atoms": 0.1, "density_g_per_cm3": 7.28, "volume_Å3_per_atom": 20.29, "magnetic_order": "none", "formation_energy_with_spin_orbit_eV_per_atom": -0.02, "band_gap_with_spin_orbit_eV": 0.0, "states_at_fermi_level_with_spin_orbit_per_eV_per_atom": 0.03, "dimensions_of_bonding": 1, "is_polar": false, "nearest_neighbours_Å": {"H–Se": 1.52, "Au–Se": 2.47}, "neighbours": {"Au": "4 Se (2 at 2.47 and 2 at 2.50 Å) [AuSe₄ square, angles 84 to 97°]", "H": "1 Se at 1.52 Å, facing 1 Se at 2.36 Å (Se–H···Se 176°)", "Se1": "1 H at 1.52 Å and 2 Au at 2.50 Å (Au–Se–Au 95°)", "Se2": "1 H at 2.36 Å (bonded to another atom) and 2 Au at 2.47 Å (Au–Se–Au 97°)"}, "shortest_distances_of_other_pairs_Å": {"Au–Au": 3.54}, "lowest_mixture_of_other_formulas": [{"formula": "AuSe", "space_group": "C2/m", "share_of_atoms": 0.5, "formation_energy_eV_per_atom": -0.088, "structure_is_from": "the Materials Project"}, {"formula": "H2Se", "space_group": "Pbcm", "share_of_atoms": 0.375, "formation_energy_eV_per_atom": -0.012, "structure_is_by_analogy": true}, {"formula": "Se", "share_of_atoms": 0.125}], "energy_above_that_mixture_meV_per_atom": 35}, "structure": {"cell": {"a": 12.367, "b": 3.694, "c": 7.534, "beta": 109.41}, "sites": [["Au", "4i", -0.0014, 0, 0.2645], ["H", "4i", 0.3638, 0, 0.8926], ["Se", "4i", 0.3578, 0, 0.6884], ["Se", "4i", 0.3582, 0, 0.2027]], "relaxed_in": "r²SCAN+rVV10", "before_relaxation": {"source": "a calculated one, made by putting other elements into a structure from the Materials Project or the Crystallography Open Database and relaxing it with the learned potential PET-OMat", "space_group": "C2/m", "cell": {"a": 12.931, "b": 3.734, "c": 8.682, "beta": 103.09}, "sites": [["Au", "4i", 0.0203, 0, 0.2294], ["H", "4i", 0.3614, 0, 0.9432], ["Se", "4i", 0.3473, 0, 0.7604], ["Se", "4i", 0.3908, 0, 0.2146]]}}, "notes_on_the_results": {"notes": ["DFT reaches this structure both by itself and after a learned potential has taken the relaxation's first steps. No distortion of lower symmetry was looked for, except any that an order of spins or orbitals brings, so the crystal may be unstable against one.", "The states at the Fermi level are averaged over about 0.1 eV. Its bands overlap so little that this average may be what gives it most of them, so they and the Sommerfeld coefficient are only rough.", "The crystal's relaxation moved far from the starting structure.", "Through its 4 Se, Au shares edges with 2 Au.", "The strongest bonds, judged by their lengths, form chains, and the shortest contact between those is H–Se at 2.36 Å. Between atoms other than H it is Au–Au at 3.54 Å.", "No lower state came from starting with parallel spins.", "Any gap is under 0.05 eV, as the valence and conduction bands touch or nearly do.", "With spin–orbit coupling it has no gap, as the valence and conduction bands touch. Without it there is none, as they overlap by at least 0.02 eV.", "Its bands, in r²SCAN+rVV10, touch or overlap only slightly, and that functional can close a real gap."]}, "run_times": {"relaxation_and_ground_state": ["The learned potential PET-MAD, first guess at the structure, which DFT may not use (8 atoms): 13 s on 4 vCPUs (AMD EPYC).", "r²SCAN+rVV10 single point, 5 runs (8 atoms): from 19 s (225 k-points, light settings) to 30 s (288 k-points) on 4 vCPUs (Intel Xeon), summing to 2.1 min.", "r²SCAN+rVV10 single point, 2 runs (8 atoms, 225 k-points, spin-polarised, light settings): 4 to 10 s each on 16 vCPUs.", "r²SCAN+rVV10 relaxation, 2 runs (8 atoms): 17 s (120 k-points, 12 steps) and 27 s (540 k-points, 8 steps) on 16 vCPUs (Intel Xeon).", "r²SCAN+rVV10 relaxation, 2 runs (8 atoms): 30 s (60 k-points, 8 steps) and 36 s (48 k-points, 10 steps) on 4 vCPUs (Intel Xeon).", "r²SCAN+rVV10 single point with band energies, 2 runs (8 atoms, 144 k-points): 10 s (bands at 227 k-points) and 11 s (bands at 1,407 k-points) on 16 vCPUs.", "r²SCAN+rVV10 single point with band energies, 2 runs (8 atoms, 144 k-points): 18 s (bands at 34 k-points) and 22 s (bands at 10 k-points) on 4 vCPUs (Intel Xeon).", "r²SCAN+rVV10 single point with density of states (8 atoms, 135 k-points, 1,080-point k-mesh for the density of states): 24 s on 16 vCPUs (Intel Xeon).", "r²SCAN+rVV10+SOC single point with density of states (8 atoms, 135 k-points, 1,080-point k-mesh for the density of states): 1.8 min on 16 vCPUs (Intel Xeon).", "r²SCAN+rVV10+SOC single point with band energies (8 atoms, 135 k-points, bands at 13 k-points): 6 s on 16 vCPUs (AMD EPYC).", "Together these used 75 vCPU-minutes."]}}